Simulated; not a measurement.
{"formula": "RbClO4", "space_group": "F-43m", "property": "Raman spectrum", "method": {"name": "harmonic modes at Γ, from force constants, Born charges and Raman tensors by perturbation theory in r²SCAN, with Placzek's formula for a powder's areas at 532 nm and 300 K, off resonance", "program": "The DFT code, with our own scripts for the modes, their symmetries and their areas", "known_error": "In our tests on 40 insulators, half of 110 measured Raman lines were met within 1.4%, and nine in ten within 7%; none of those crystals had an imaginary mode at Γ."}, "notes": ["Strongest means of largest area. Widths aren't calculated, and a narrow line may stand taller.", "Only a few kinds of bond are examined in naming a mode's motion, so it may also stretch others.", "Stability away from Γ wasn't calculated.", "The remaining notes are on the crystal's structure and ground state.", "A real form can lie above another if it is made at high pressure or temperature. DFT can also misrank two forms, as r²SCAN puts rutile above anatase, and hcp Co above bcc.", "The gap in r²SCAN is typically 20 to 30% too narrow, by our tests."], "caution": "Some of these results are doubtful; see the notes after them.", "values": {"lines_allowed_by_symmetry": 5, "strongest_line_cm-1": null, "strongest_line_percent_of_area": null, "strongest_line_efficiency_1e-9_per_cm_per_sr": null, "total_efficiency_1e-9_per_cm_per_sr": null, "lines": [{"frequency_cm-1": 72, "symmetry": "T2", "area_percent_of_strongest": null, "kinetic_energy_and_motion": "Rb 54%, O 30%, Cl 16%"}, {"frequency_cm-1": 458, "symmetry": "E", "area_percent_of_strongest": null, "kinetic_energy_and_motion": "O 100%; bends ClO₄ groups"}, {"frequency_cm-1": 622, "symmetry": "T2", "area_percent_of_strongest": null, "kinetic_energy_and_motion": "O 79%, Cl 21%; bends ClO₄ groups"}, {"frequency_cm-1": 945, "symmetry": "A1", "area_percent_of_strongest": null, "kinetic_energy_and_motion": "O 100%; stretches Cl–O symmetrically"}, {"frequency_cm-1": 1104, "symmetry": "T2", "area_percent_of_strongest": null, "kinetic_energy_and_motion": "O 56%, Cl 44%; stretches Cl–O antisymmetrically"}], "optical_modes_by_where_symmetry_allows_them": {"Raman": "A1 + E", "Raman and infrared": "3T2", "neither Raman nor infrared": "T1"}, "mean_electronic_permittivity": 2.07}, "structure": {"cell": {"a": 7.614}, "sites": [["Rb", "4a", 0, 0, 0], ["Cl", "4b", 0.5, 0.5, 0.5], ["O", "16e", 0.39, 0.39, 0.39]], "relaxed_in": "r²SCAN", "starting_structure": "a calculated one from the Materials Project"}, "ground_state": {"method": "r²SCAN", "program": "dft", "energy_above_hull_meV_per_atom": 53, "magnetic_order": "none"}, "notes_on_the_results": {"notes": ["By the unsettled areas, the line of largest area, at 945 cm⁻¹ and of symmetry A1, has an efficiency of 88.5 × 10⁻⁹ per cm and steradian, and 59% of the area of all the transverse lines. Together, they have 151 × 10⁻⁹ per cm and steradian.", "No strongest line or area counts as a value, since the structure is unstable as calculated.", "In the vibration at 945 cm⁻¹, with the largest move of an atom taken as 0.1 Å, the first-order changes of length include +0.10 Å for Cl–O (1.45 Å long) and −0.02 Å for Rb–O (3.20 Å long).", "An imaginary frequency means that in r²SCAN the crystal would distort along that vibration. Moving the atoms along the vibration at 44i cm⁻¹ would lower the space group to I-4, R3 or Cm, or further, depending on how its components are combined.", "Polar modes are given at their transverse frequencies, with only the Raman area that is scattered within about 15 cm⁻¹ of those. Their longitudinal and oblique waves scatter at other frequencies, up to 1161 cm⁻¹, and are left out of the lines, the total and the shares.", "An imaginary mode, T1 at 44i cm⁻¹, isn't Raman-active, and so isn't among the lines.", "The remaining notes are on the crystal's structure and ground state.", "Another structure of this formula, a measured one (COD 5910290) in space group Pnma, lies 35 meV per atom below the crystal."]}, "run_times": {"this_property": ["r²SCAN DFPT Γ-point phonons, permittivity and Born charges with their ground state (6 atoms, 5×5×5 k-mesh, further k-points of its own for the field's response): 15 s on 4 vCPUs (Intel Xeon).", "r²SCAN DFPT Raman tensors and χ⁽²⁾ with their ground state (6 atoms, 3×3×3 k-mesh, 4×4×4 k-mesh for the density and further k-points of its own for the field's response): 14 s on 16 vCPUs (Intel Xeon).", "Together these used 4.7 vCPU-minutes."]}}